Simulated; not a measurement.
{"formula": "MnC5O5I", "space_group": "Cmcm", "property": "refractive index and optical absorption", "method": {"name": "r²SCAN+U+rVV10 by independent particles, moved to HSE06's gap, without excitons, local fields, phonons or spin–orbit coupling", "program": "dft", "known_error": "In our tests on three crystals of molecules or rare-gas atoms the refractive index was 6 to 9% too high, partly because their relaxed cells are denser than the measured ones."}, "notes": ["If p, d or f levels of I form a band edge, spin–orbit coupling mixes them, which can brighten a weak or forbidden transition, though not one that parity forbids, and can shrink the spread between polarisations.", "The onsets rest on HSE06's gap, which is too narrow in such crystals, and leave out excitons, which lower a real edge and so take back much of that error, or reverse it. In our two tests, that gap lay 0.3 and 0.4 eV above the measured edge of absorption.", "Coordinates of k are in the reciprocal axes of the conventional cell.", "The remaining notes are on the crystal's structure and ground state.", "In our tests on oxides, the gap in r²SCAN with a U missed measured ones by 0.5 eV on average, and was about as often too wide as too narrow.", "With spin–orbit coupling a gap in r²SCAN+U+rVV10 is usually too narrow, so it needn't be nearer the real one than the gap without."], "caution": "Some of these results are doubtful; see the notes after them.", "structure": {"cell": {"a": 7.407, "b": 10.693, "c": 10.333}, "sites": [["Mn", "4c", 0, 0.1483, 0.25], ["C", "4c", 0, 0.3184, 0.25], ["C", "16h", 0.181, 0.1362, 0.1252], ["O", "4c", 0, 0.4251, 0.25], ["O", "16h", 0.2053, 0.3746, 0.5523], ["I", "4c", 0, 0.8933, 0.25]], "relaxed_in": "r²SCAN+U+rVV10 (U = 1.7 eV on Mn)", "starting_structure": "a measured one from the Crystallography Open Database"}, "values": {"refractive_index_at_long_wavelengths": 1.87, "electronic_permittivity": 3.49, "refractive_index_at_589_nm": 1.92, "refractive_index_at_589_nm_by_polarisation": {"along a": 1.93, "along b": 1.97, "along c": 1.87}, "birefringence_at_long_wavelengths": 0.078, "birefringence_at_589_nm": 0.1, "abbe_number": 21, "onset_of_direct_absorption_at_1_per_μm_eV": 3.91, "onset_above_band_gap_eV": 0.17, "onset_of_direct_absorption_at_10_per_μm_eV": 5.06, "direct_absorption_at_589_nm_per_μm": 0, "efficiency_of_an_ideal_solar_cell_0.5_μm_thick_by_direct_absorption_percent": 0.1}, "ground_state": {"method": "r²SCAN+U+rVV10", "program": "dft", "energy_above_hull_meV_per_atom": 478, "magnetic_order": "none"}, "notes_on_the_results": {"notes": ["Every transition is moved up by 0.83 eV, which makes the least direct gap 3.84 eV, as in HSE06. The band gap in HSE06 is 3.73 eV, and without phonons nothing is absorbed between the two.", "The transition across r²SCAN+U+rVV10's least direct gap, at the zone-boundary point k = (0, 1, 0), is weak: its Kane energy 2|p|²/m is 0.04 eV, as a mean over polarisations (0.05 along a, 0.00 along b and 0.06 along c). That is summed over the 4 transitions within about 0.03 eV of the lowest. The first transition at that point whose mean Kane energy is 1 eV or more lies 1.48 eV higher.", "Some polarisation reaches 1 per μm at 3.88 eV, and at 4.01 eV all of them do, a spread of 0.13 eV. By axis, it is first reached at 3.88 eV along a, 3.94 eV along b and 4.01 eV along c.", "Up to 11 eV, the mean ε₂, smoothed by 0.1 eV, has 6 peaks, of which the lowest in energy and the most prominent are 0.62 at 4.1 eV, 7.1 at 5.6 eV, 9.2 at 6.2 eV and 7.3 at 10.6 eV.", "Spin–orbit coupling, which is left out, narrows the least direct gap by 0.27 eV, and may move the onsets by as much.", "The remaining notes are on the crystal's structure and ground state.", "Its volume ends 6% smaller than in the measured structure from which it began. The calculation leaves out thermal and zero-point expansion."]}, "run_times": {"this_property": ["HSE06 single point (24 atoms, 32 k-points): 32 s on 16 vCPUs (Intel Xeon).", "r²SCAN+U+rVV10 single point with independent-particle optics (24 atoms, 96 k-points, 48-point k-mesh for the optics, 175 bands, k·p interpolation between the k-points): 31 s on 16 vCPUs (Intel Xeon).", "r²SCAN+U+rVV10 single point with independent-particle optics (24 atoms, 96 k-points, 1 k-point for the optics, 51 empty bands): 43 s on 16 vCPUs (Intel Xeon).", "Together these used 28 vCPU-minutes."]}}